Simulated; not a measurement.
{"formula": "InN", "space_group": "P6_3mc", "property": "sound speeds, the Debye temperature, and rough estimates of the thermal conductivity", "method": {"name": "Christoffel's equation for sound, starting from the crystal as relaxed in SCAN", "program": "VASP 6.6.1", "run_in": "SCAN", "by_quantity": ["Debye temperature, longitudinal speed of sound, transverse speed of sound: SCAN, from the elastic constants"], "in_general": "The elastic constants, from strained cells in the ground state's own method, give the speeds and the Debye temperature. Cahill's model gives the conductivity of a glass, and Slack's formula a rough one for the crystal, with no scattering calculated and the anharmonicity guessed from Poisson's ratio. In our test on 51 measured crystals, with r²SCAN's elastic constants, Slack's was typically off by a factor of 2.6, either way. The ground state's own program gives the stresses. Our own scripts fit the elastic constants to them, and apply the published formulas."}, "structure": {"cell": {"a": 3.541, "c": 5.718}, "sites": [["In", "2b", "1/3", "2/3", 0], ["N", "2b", "1/3", "2/3", 0.3791]], "relaxed_in": "SCAN", "starting_structure": "a measured one from the Crystallography Open Database"}, "values": {"longitudinal_sound_speed_of_a_polycrystal_in_km/s": 5.61, "shear_sound_speed_of_a_polycrystal_in_km/s": 2.88, "Debye_mean_of_the_sound_speeds_in_km/s": 3.23, "highest_sound_speed_in_any_direction_in_km/s": 5.78, "lowest_sound_speed_in_any_direction_in_km/s": 2.72, "acoustic_impedance_of_a_polycrystal_in_MRayl": 38.7, "Debye_temperature_from_the_elastic_constants_in_K": 385, "least_lattice_thermal_conductivity_at_300_K_by_Cahill's_model_in_W/(m_K)": 0.9, "lattice_thermal_conductivity_at_300_K_by_Slack's_formula_in_W/(m_K)": null}, "notes_on_the_results": {"notes": ["Sound, from the elastic constants by VASP's SCAN: in a polycrystal 5.61 km/s lengthwise and 2.88 in shear, from a bulk modulus of 140 GPa, a shear modulus of 57.3 GPa and a density of 6.89 g/cm³. Its acoustic impedance is 38.7 MRayl.", "The three waves' speeds in km/s are 5.71, 2.89 and 2.72 along a; 5.78, 2.72 and 2.72 along c. Over all directions they range from 2.72 to 5.78.", "Debye temperature: 385 K, from a mean speed of 3.23 km/s, which is over the single crystal's directions and weights the slowest waves most.", "Cahill's model gives 0.90 W/(m K) at 300 K for the conductivity that its lattice would have as a glass, which is roughly the least that it could have.", "In SCAN it is a metal, whose electrons carry and scatter heat, so Slack's estimate is left out."]}, "run_times": {"this_calculation": ["The learned potential PET-OMat, finite-difference Hessian to precondition DFT's relaxation, 4 runs (4 atoms): 10 s each on 4 vCPUs (AMD EPYC), summing to 40 s.", "VASP, SCAN relaxation in a fixed cell for the elastic constants, 2 runs (4 atoms, 5,733 k-points, 3 steps): 6.8 to 7.0 min each on 16 vCPUs.", "VASP, SCAN relaxation in a fixed cell for the elastic constants, 2 runs (4 atoms, 5,733 k-points): 14 min (3 steps) and 21 min (4 steps) on 32 vCPUs (AMD EPYC).", "Together these used 22 vCPU-hours."]}}